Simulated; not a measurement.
{"material": "amorphous SiO₂/largely crystalline HfO₂ with an oxide layer of 75% Mg and 25% Pr", "family": "dipole layers between amorphous silica and largely crystalline hafnia", "design": {"dopant": "Mg", "codopant": "Pr", "share": 25}, "added_cations_1e14_per_cm2": {"Mg": 5.44, "Pr": 1.81}, "method": "Learned potentials made this structure. NEP89 quenched the two films, and PET-MAD relaxed them, and then, with every mass set to 25 u, melted the middle of the stack at 5000 K, held it at 3200 K for 4.5 ps, cooled it to 1400 K in 9 ps and then to 100 K, and relaxed it. r²SCAN in our DFT code at 500 eV (PAW, Γ point, dipole correction) then relaxed it for up to 12 steps, towards 0.12 eV/Å. Atoms tagged 0 stayed where the potentials put them, and those tagged 2 moved as one body. The undoped stacks' and crystalline oxides' values were calculated beforehand in our DFT code, with the same PAW files. A threshold shift is the vacuum step of a blank, which is the same stack with a layer of HfO₂, less this stack's. The learned potential is poor for open 4f shells, so it melted La in place of Pr, and only the DFT relaxation tells the two apart. There Pr is trivalent, with its 4f electrons held in the core, so their levels are left out of the gap.", "check_against_measurements": "This method missed its check: for six elements, differences between mean shifts were 0.32 V off, where 0.25 was allowed and predicting no change gives 0.44. That supports a large change's direction, and not its size. The other quantities are unchecked. No measured shift was compared for Pr.", "limits": "There is no silicon channel, gate metal or fixed charge, and the layer was put at the interface by hand. The potentials have no explicit long-range electrostatics. PET-MAD's energies favour large dipoles more than r²SCAN's do, so it probably exaggerates differences between layers. The slab's free faces can set its gap. The melt's height is fixed by an assumed volume for each oxide, which the added thickness mostly repeats.", "note": "This is one small glass. Its step scatters from glass to glass by 0.6 to 1.2 V, depending on the layer, so only the mean of many is a prediction. A state's shares are as our DFT code divides it among the atoms, and another division would give other shares.", "caution": "Some of these results are doubtful; see the notes after them.", "zero_of_the_shifts": "The blank only adds HfO₂ to HfO₂, which should shift nothing, yet its vacuum step lies 0.26 ± 0.05 V from that of the stack with no layer, for an unknown cause. So the zero of these shifts is unsure by about that much, and those from the blank were mostly more negative than the measured ones.", "threshold_shift_of_all_cells_V": {"mean": -0.412, "standard_error": 0.072, "cells": 128, "mean_from_the_stack_with_no_layer": -0.147}, "r2SCAN": {"vacuum_step_hafnia_less_silica_eV": -0.63, "slab_gap_eV": 4.432, "highest_filled_state_shares": {"O": 0.94, "Si": 0.0, "Hf": 0.04, "Mg": 0.01, "Pr": 0.0}, "lowest_empty_state_shares": {"O": 0.6, "Si": 0.07, "Hf": 0.21, "Mg": 0.09, "Pr": 0.02}, "threshold_shift_V": -0.321, "largest_force_left_eV_per_angstrom": 0.407, "dopants": {"Mg": {"effective_coordination_number": 3.95, "oxygen_bond_angstrom": 1.987, "share_of_its_oxygens_on_Si": 0.32, "share_of_its_oxygens_on_Hf": 0.74}, "Pr": {"effective_coordination_number": 4.76, "oxygen_bond_angstrom": 2.372, "share_of_its_oxygens_on_Si": 0.36, "share_of_its_oxygens_on_Hf": 0.64}}, "Si_O_Si_bridges": 44, "oxygens_on_one_Si": 8, "O_O_bonds": 0}, "structure_from_the_learned_potentials": {"cell_angstrom": [10.5, 10.5, 28.0], "elements": "O O O O Si O O Si O O O Si O O Si O O Si O O O O O O O O O O Si O Si O Si O O Si O Si O O O O Si O Si O O Si O O Si Si Si O O Si O O O O O Si Si O Si Si O Si Si Si O O O O O O O O O O Hf Hf Hf Hf Hf O Hf O O Hf Hf O O O O O O O O Hf O O O Hf Hf O Hf O O Hf Hf O Hf O O Hf O O O O O O Hf O O Hf Hf Hf O O Hf Hf Hf O Hf O O O O O O O O O O Mg O O O O Pr O Mg O Mg O Mg O Mg Pr Mg", "tags": "01000010101100001000110010110110011101110110101010101000111111100011011021212121222121112212122222112212122111122221211112211211211122221111122111111111111111111", "positions_angstrom": [[1.927, 1.31, 7.475], [6.631, 8.462, 12.102], [3.949, 4.829, 5.704], [0.362, 1.265, 5.354], [1.901, 1.433, 5.842], [4.692, 8.739, 5.22], [7.135, 7.462, 14.604], [2.369, 4.428, 5.834], [2.864, 10.11, 13.687], [0.579, 6.617, 7.277], [1.006, 3.956, 12.023], [5.158, 5.049, 11.602], [9.398, 4.539, 7.055], [5.057, 4.369, 7.904], [8.849, 8.543, 5.899], [2.846, 0.21, 5.327], [1.406, 9.327, 11.598], [0.757, 1.27, 8.591], [10.086, 7.746, 5.178], [2.122, 8.178, 5.698], [8.615, 10.148, 12.181], [8.992, 5.201, 11.704], [7.41, 8.107, 5.266], [7.438, 3.297, 8.28], [5.236, 2.473, 9.778], [5.612, 6.641, 6.513], [4.841, 7.996, 9.433], [2.252, 7.594, 9.83], [5.364, 5.053, 6.473], [9.303, 2.395, 11.773], [3.332, 8.58, 13.381], [6.166, 9.104, 7.338], [8.04, 3.655, 6.803], [4.81, 8.214, 14.083], [10.461, 5.166, 9.376], [8.791, 8.34, 9.07], [9.86, 1.13, 7.787], [2.003, 0.265, 11.086], [3.599, 0.741, 11.13], [0.501, 2.497, 9.663], [2.357, 2.89, 5.28], [7.73, 9.341, 9.8], [6.149, 7.526, 13.343], [6.804, 4.389, 5.992], [0.358, 2.687, 11.314], [1.598, 4.3, 7.289], [3.809, 8.331, 11.814], [5.981, 8.136, 6.03], [6.274, 0.522, 11.375], [1.528, 5.65, 5.079], [5.051, 1.001, 10.404], [9.491, 1.085, 6.199], [6.028, 3.69, 9.061], [8.904, 10.156, 5.748], [3.611, 9.394, 7.526], [0.962, 7.053, 5.76], [4.639, 3.754, 12.333], [10.303, 8.726, 9.514], [8.477, 6.866, 9.684], [1.481, 0.183, 9.559], [6.356, 4.57, 10.463], [7.321, 9.717, 11.356], [3.735, 7.438, 10.478], [8.875, 8.168, 7.473], [4.966, 9.235, 8.416], [0.256, 5.11, 7.793], [4.051, 5.884, 10.761], [9.576, 5.986, 10.464], [3.306, 9.262, 5.926], [0.926, 8.194, 10.538], [5.179, 0.125, 9.103], [8.444, 2.309, 5.979], [2.614, 6.534, 22.859], [2.491, 0.256, 19.312], [2.61, 1.285, 22.862], [4.286, 10.3, 17.366], [6.112, 8.974, 22.918], [1.992, 3.187, 15.311], [4.359, 1.324, 20.908], [9.432, 2.597, 19.23], [9.613, 5.163, 21.388], [4.363, 2.578, 22.492], [0.864, 7.826, 22.489], [1.097, 7.26, 15.366], [7.861, 7.827, 22.489], [10.418, 1.096, 14.428], [1.037, 6.535, 18.815], [8.657, 2.437, 16.692], [7.862, 1.327, 20.907], [0.863, 2.576, 22.49], [8.744, 1.157, 13.46], [2.613, 8.975, 22.921], [10.155, 6.113, 14.564], [0.864, 4.048, 21.101], [0.858, 1.326, 20.906], [2.613, 3.726, 22.919], [9.611, 6.531, 22.86], [7.86, 6.577, 20.905], [7.731, 2.958, 13.861], [0.76, 1.691, 18.83], [6.111, 6.534, 22.86], [9.613, 3.722, 22.913], [0.595, 8.391, 18.215], [2.615, 10.413, 21.393], [9.654, 9.486, 17.303], [6.112, 1.285, 22.862], [6.112, 5.163, 21.389], [6.156, 2.198, 17.742], [8.479, 7.828, 17.238], [7.67, 6.448, 18.569], [4.55, 1.287, 18.675], [7.862, 9.3, 21.102], [6.112, 10.414, 21.392], [9.613, 8.971, 22.913], [6.113, 3.725, 22.916], [7.882, 1.368, 18.683], [4.36, 6.575, 20.903], [1.343, 5.918, 16.882], [6.135, 5.274, 19.302], [10.325, 8.837, 15.462], [4.117, 5.233, 17.032], [4.362, 4.048, 21.102], [4.362, 7.825, 22.49], [9.691, 0.1, 19.15], [9.668, 5.651, 19.138], [7.863, 2.578, 22.49], [2.498, 9.387, 17.81], [6.827, 2.303, 15.614], [4.362, 9.298, 21.103], [2.554, 5.221, 19.239], [2.514, 4.05, 17.03], [4.445, 6.25, 18.66], [9.614, 10.413, 21.39], [0.866, 9.299, 21.103], [2.613, 5.163, 21.389], [7.862, 4.05, 21.101], [6.187, 0.24, 19.364], [7.982, 5.253, 17.048], [0.624, 3.338, 17.569], [2.379, 8.788, 15.945], [7.877, 10.407, 17.272], [9.613, 1.281, 22.862], [0.862, 6.574, 20.905], [2.961, 2.535, 18.278], [4.934, 2.392, 15.152], [1.251, 10.206, 14.947], [0.836, 0.482, 17.068], [2.218, 7.404, 13.7], [0.178, 6.943, 11.304], [1.285, 1.435, 11.921], [3.353, 2.338, 13.635], [5.925, 7.518, 18.027], [9.289, 4.0, 17.85], [7.267, 0.552, 14.771], [7.844, 3.759, 12.075], [2.983, 7.71, 18.7], [0.172, 5.475, 12.838], [5.902, 6.052, 12.661], [0.147, 2.32, 15.918], [6.202, 9.114, 16.332], [8.503, 6.5, 15.583]]}, "structure_after_r2SCAN": {"cell_angstrom": [10.5, 10.5, 28.0], "elements": "O O O O Si O O Si O O O Si O O Si O O Si O O O O O O O O O O Si O Si O Si O O Si O Si O O O O Si O Si O O Si O O Si Si Si O O Si O O O O O Si Si O Si Si O Si Si Si O O O O O O O O O O Hf Hf Hf Hf Hf O Hf O O Hf Hf O O O O O O O O Hf O O O Hf Hf O Hf O O Hf Hf O Hf O O Hf O O O O O O Hf O O Hf Hf Hf O O Hf Hf Hf O Hf O O O O O O O O O O Mg O O O O Pr O Mg O Mg O Mg O Mg Pr Mg", "tags": "01000010101100001000110010110110011101110110101010101000111111100011011021212121222121112212122222112212122111122221211112211211211122221111122111111111111111111", "positions_angstrom": [[1.927, 1.31, 7.475], [6.848, 8.452, 12.014], [3.949, 4.829, 5.704], [0.362, 1.265, 5.354], [1.901, 1.433, 5.842], [4.692, 8.739, 5.22], [7.545, 7.393, 14.444], [2.369, 4.428, 5.834], [3.183, 10.098, 13.566], [0.579, 6.617, 7.277], [1.166, 4.041, 11.808], [5.326, 5.057, 11.587], [9.398, 4.539, 7.055], [5.057, 4.369, 7.904], [8.849, 8.543, 5.899], [2.846, 0.21, 5.327], [1.487, 9.37, 11.602], [0.757, 1.27, 8.591], [10.086, 7.746, 5.178], [2.122, 8.178, 5.698], [8.666, 10.27, 12.222], [9.114, 5.276, 11.746], [7.41, 8.107, 5.266], [7.438, 3.297, 8.28], [5.273, 2.494, 9.765], [5.612, 6.641, 6.513], [4.912, 7.996, 9.43], [2.381, 7.625, 9.887], [5.364, 5.053, 6.473], [9.454, 2.457, 11.843], [3.628, 8.499, 13.473], [6.166, 9.104, 7.338], [8.04, 3.655, 6.803], [5.163, 8.15, 14.057], [10.458, 5.192, 9.366], [8.88, 8.385, 9.067], [9.86, 1.13, 7.787], [2.084, 0.297, 11.073], [3.685, 0.753, 11.081], [0.498, 2.496, 9.637], [2.357, 2.89, 5.28], [7.887, 9.458, 9.786], [6.458, 7.486, 13.26], [6.804, 4.389, 5.992], [0.481, 2.726, 11.285], [1.598, 4.3, 7.289], [4.032, 8.388, 11.838], [5.981, 8.136, 6.03], [6.319, 0.528, 11.35], [1.528, 5.65, 5.079], [5.122, 1.009, 10.351], [9.491, 1.085, 6.199], [6.049, 3.71, 9.045], [8.904, 10.156, 5.748], [3.611, 9.394, 7.526], [0.962, 7.053, 5.76], [4.94, 3.717, 12.327], [10.423, 8.726, 9.452], [8.534, 6.939, 9.72], [1.526, 0.208, 9.559], [6.428, 4.629, 10.373], [7.438, 9.784, 11.336], [3.86, 7.464, 10.548], [8.875, 8.168, 7.473], [4.966, 9.235, 8.416], [0.256, 5.11, 7.793], [4.155, 5.903, 10.858], [9.638, 6.045, 10.475], [3.306, 9.262, 5.926], [1.032, 8.24, 10.524], [5.228, 0.142, 9.049], [8.444, 2.309, 5.979], [3.336, 6.202, 22.537], [3.212, -0.1, 18.983], [3.332, 0.953, 22.54], [4.924, 10.032, 17.032], [6.833, 8.642, 22.595], [2.424, 2.878, 14.933], [5.08, 0.993, 20.585], [10.176, 2.278, 18.907], [10.334, 4.831, 21.065], [5.084, 2.246, 22.17], [1.585, 7.495, 22.167], [1.568, 7.047, 15.279], [8.582, 7.495, 22.167], [10.598, 0.948, 14.328], [1.798, 6.138, 18.453], [9.117, 2.336, 16.494], [8.583, 0.995, 20.585], [1.584, 2.245, 22.168], [8.886, 1.238, 13.52], [3.334, 8.643, 22.599], [10.597, 5.929, 14.515], [1.585, 3.716, 20.779], [1.58, 0.994, 20.583], [3.334, 3.394, 22.597], [10.332, 6.199, 22.537], [8.581, 6.245, 20.582], [7.943, 3.121, 13.911], [1.517, 1.423, 18.506], [6.832, 6.202, 22.537], [10.334, 3.391, 22.59], [1.304, 7.9, 17.565], [3.336, 10.081, 21.07], [10.286, 9.208, 17.062], [6.833, 0.953, 22.54], [6.833, 4.832, 21.066], [6.747, 2.048, 17.713], [9.048, 7.609, 17.02], [8.318, 6.194, 18.339], [5.184, 0.938, 18.457], [8.583, 8.968, 20.779], [6.834, 10.082, 21.07], [10.334, 8.639, 22.591], [6.834, 3.393, 22.594], [8.573, 1.134, 18.38], [5.081, 6.243, 20.58], [2.125, 5.523, 16.543], [6.82, 4.976, 18.998], [10.83, 8.661, 15.189], [4.829, 5.021, 16.722], [5.083, 3.716, 20.78], [5.083, 7.494, 22.167], [10.385, -0.256, 18.878], [10.373, 5.362, 18.808], [8.584, 2.246, 22.168], [3.154, 9.099, 17.411], [7.123, 2.545, 15.706], [5.084, 8.966, 20.781], [3.31, 4.899, 18.944], [3.372, 3.633, 16.604], [5.132, 5.985, 18.37], [10.335, 10.081, 21.068], [1.587, 8.968, 20.781], [3.334, 4.831, 21.067], [8.583, 3.718, 20.778], [6.883, -0.127, 18.995], [8.522, 4.988, 16.794], [1.357, 3.075, 17.267], [3.024, 8.578, 15.511], [8.628, 10.271, 16.898], [10.334, 0.949, 22.54], [1.583, 6.242, 20.583], [3.609, 2.218, 18.039], [5.096, 2.63, 15.432], [1.54, 10.103, 14.698], [1.501, 0.179, 16.789], [2.537, 7.23, 13.516], [0.266, 7.002, 11.271], [1.432, 1.501, 11.904], [3.903, 2.043, 13.547], [6.593, 7.286, 17.84], [9.98, 3.778, 17.603], [7.314, 0.773, 14.807], [7.987, 3.839, 12.124], [3.641, 7.434, 18.352], [0.473, 5.533, 12.704], [6.173, 6.013, 12.608], [0.64, 2.225, 15.645], [6.865, 8.975, 16.229], [8.906, 6.316, 15.367]]}, "notes_on_the_results": {"known_limit": "Where our DFT code holds a lanthanide's 4f shell in the core, it uses pslibrary's PAW files with an added f projector. That projector was set by agreement with VASP, so a repeat in VASP isn't wholly independent. "}, "run_times": ["melt and quench of 2 cells with the learned potential PET-MAD, 64 runs (161 atoms): 2,188 to 4,863 s each on 4 vCPUs (AMD EPYC, Intel Xeon).", "r²SCAN relaxation in our DFT code, 128 runs (161 atoms): 121 to 919 s each on 16 vCPUs (AMD EPYC, Intel Xeon).", "HSE06 single point in our DFT code, 4 runs (161 atoms): 596 to 662 s each on 16 vCPUs (AMD EPYC)."]}